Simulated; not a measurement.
{"formula": "Zr3AgN", "space_group": "Pm-3m", "property": "orbital make-up of the electronic states", "method": {"name": "r²SCAN, with Löwdin's projections of the states", "program": "our DFT code", "known_error": "In our tests on 61 crystals, our DFT code and VASP agreed within 0.05 eV on a centre and 1 point on a share nine times in ten, but another choice of orbitals often changes a share by 10 to 60% of itself, and typically moves a centre by 0.1 eV, or by 0.3 for an early metal's d and 0.7 for a metal's p."}, "notes": ["Our DFT code projects the states on free atoms' orbitals, made orthogonal by Löwdin's method, and our own script averages over energy, so counts and shares are approximate.", "A shell's centre is the mean energy of the middle 80% of its filled states, over all its element's atoms, and its marks are the means around their 10% and 90% points. Its count includes its share of the bonds, so a formally empty shell has one too.", "What a shell has below the lowest energy that is counted, as in the 2s bands of N, O and F, is left out, so its count can be short.", "Energies are from the Fermi level, and states are counted down to −12 eV. A shell may have gaps between its marks, so its centre is a mean and needn't be a level. Weight in a distant band can pull a mark far out, and the centre too.", "Densities of states are of both spins, and are converged to about 5%, except beside narrow peaks and in dips. Those at the Fermi level are averaged over about 0.1 eV, so beside a steep edge they take in its tail.", "The rest of the states lies in shells that aren't named, such as most elements' outer s, or in no orbital, as between the atoms. Most metals' empty p shells aren't projected on, so their neighbours' counts and shares take in part of that weight."], "caution": "The crystal's structure or ground state is in some doubt; see the notes after the results.", "structure": {"cell": {"a": 4.466}, "sites": [["Zr", "3c", 0, 0.5, 0.5], ["Ag", "1a", 0, 0, 0], ["N", "1b", 0.5, 0.5, 0.5]], "relaxed_in": "r²SCAN", "starting_structure": "a calculated one from the Alexandria database"}, "values": {"filled_shells": {"Zr 4d": {"electrons_per_atom": 2.9, "centre_eV": -2.12, "lower_mark_eV": -5.5, "upper_mark_eV": -0.4}, "Ag 4d": {"electrons_per_atom": 9.7, "centre_eV": -4.95, "lower_mark_eV": -5.2, "upper_mark_eV": -4.4}, "N 2p": {"electrons_per_atom": 4.1, "centre_eV": -5.11, "lower_mark_eV": -6.4, "upper_mark_eV": -3.7}}, "states_at_the_fermi_level_per_eV_per_atom": 0.51, "mean_states_per_eV_per_atom_in_ranges_from_the_fermi_level": {"−1.5 to 0 eV": 0.8, "−0.3 to 0 eV": 0.49, "0 to 0.3 eV": 0.61, "0 to 1.5 eV": 0.79}, "shares_at_the_fermi_level_percent": {"Zr 4d": 86, "Ag 4d": 4, "N 2p": 2, "the rest": 9}, "states_at_the_fermi_level_per_eV_per_atom_of_its_element": {"Zr 4d": 0.73, "Ag 4d": 0.1, "N 2p": 0.045}}, "ground_state": {"method": "r²SCAN", "program": "our DFT code", "energy_above_hull_meV_per_atom": 55, "magnetic_order": "none"}, "notes_on_the_results": {"notes": ["Within 1.5 eV of the Fermi level the density of states, per eV and atom and averaged over about 0.1 eV, is highest (1.34) at −1.10 eV. It stays above half of that from −1.53 to −0.78 eV, which reaches beyond those 1.5 eV. Within 1.5 eV of the Fermi level it is lowest (0.45) at +0.60 eV.", "The remaining notes are on the crystal's structure and ground state.", "The crystal lies 55 meV per atom above another structure of this formula, one from Alexandria in space group Cmcm."]}, "run_times": {"this_property": ["Our DFT code, r²SCAN single point with density of states (5 atoms, 8×8×8 k-mesh, 15×15×15 k-mesh for the density of states): 16 s on 4 vCPUs (Intel Xeon)."]}}